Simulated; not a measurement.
{"formula": "Mn(SeO4)2", "space_group": "C2/m", "property": "lattice thermal conductivity", "of": {"temperature_K": 600}, "method": {"name": "the phonons' Boltzmann equation with three-phonon, four-phonon and isotope scattering but none by spins, and wave-like tunnelling between branches, on forces from r²SCAN+rVV10", "program": "The DFT code, phono3py 4.13 and FourPhonon 1.3, with our own scripts for the force constants", "known_error": "In our tests near 300 K, some in PBEsol, crystals that were too anharmonic for this method or had imaginary modes came out at 0.3 to 4 times the measured value."}, "notes": ["The crystal is taken as perfectly ordered, and any mixing of its elements on one kind of site, as in a solid solution, would usually lower the conductivity, and greatly if their masses differ widely.", "The forces are those of the antiferromagnetic state that was calculated, at 0 K. Heat that the spins carry is left out, and so is their scattering of phonons. That scattering would lower the lattice's part, above all where the spins are disordered. In our test at 300 K, MnF₂, MnO and MnTe, and NiO and Fe₂O₃ with a U, came out at 0.7 to 1.4 times their measured conductivities, but Cr₂O₃ at 3.4 times.", "An element's sites are numbered in the order in which the structure lists them.", "Wavevectors q are in the reciprocal axes of the conventional cell.", "The remaining notes are on the crystal's structure and ground state.", "Without a U, the gap in r²SCAN+rVV10 of a compound with moments on an open d shell can be several times too narrow.", "r²SCAN+rVV10 can choose the wrong magnetic order, or give one to a crystal that really has none."], "caution": "Some of these results are doubtful; see the notes after them.", "values": {"conductivity_W_per_m_K": null}, "structure": {"cell": {"a": 9.315, "b": 6.88, "c": 4.669, "beta": 99.77}, "sites": [["Mn", "2a", 0, 0, 0], ["Se", "4i", 0.2017, 0, 0.6599], ["O", "4i", 0.1675, 0, 0.2967], ["O", "4i", 0.373, 0, 0.7568], ["O", "8j", 0.1035, 0.1778, 0.7924]], "relaxed_in": "r²SCAN+rVV10", "starting_structure": "a calculated one from the Alexandria database"}, "ground_state": {"method": "r²SCAN+rVV10", "program": "dft", "energy_above_hull_meV_per_atom": 172, "magnetic_order": "antiferromagnetic"}, "notes_on_the_results": {"notes": ["The conductivity isn't settled, since the calculation gives its phonons a mean width of 11.5% of their frequencies, which is too wide for the method, whose limit is 8%. That width may be the method's error, since the crystal has stiff bonds, with phonons up to 1040 cm⁻¹, and where such bonds swing, as in a molecular ion, this method can overstate four-phonon scattering. Without four-phonon scattering, whose calculated rates are unsure once they are so high, the mean width would be 3.9%. The fitted force constants give no imaginary phonon.", "Much of the heat would pass by tunnelling between modes, which this method overestimates in a crystal of weakly bound layers, chains or molecules. The solution itself came to 1.34 W/(m K), as a mean over directions. That and the figures below may be far off, and count as no values. In our tests, crystals that were too anharmonic mostly came out at 0.4 to 0.9 times their measured conductivities, but CuI at 4 times. The force constants were fitted to the forces in 64 randomly displaced supercells, with Born charges found by perturbation theory with PBEsol+U, on the crystal as relaxed in that, with a U of 3.9 eV on Mn.", "By direction, the solution came to 0.97 W/(m K) along a, 0.39 along b and 2.71 along c, and its principal values are 0.39, 0.91 and 2.71. The lowest lies along b. The lowest isn't settled, since much of it is tunnelling between modes, which this method overestimates across weakly bound layers or chains. The middle principal value, 0.91, may be too high, since 64% of it is tunnelling between modes, which this method overestimates across weakly bound chains or molecules.", "The heat capacity is 2.77 MJ/(m³ K). In displacements as large as classical thermal motion's, the cubic forces are 22% of the harmonic ones. The strongest bonds set that figure, which says little of a loosely held atom. Over all the modes, most of which carry little heat, the phonons' widths are on average 11.5% of their frequencies, and would be 3.9% without four-phonon scattering. Four-phonon collisions make 35% of the scattering of those that carry the heat.", "Half of the heat is carried by phonons below 85 cm⁻¹, and nine tenths below 531, in a spectrum that reaches 1040 and whose widest gap runs from 886 to 1015. Half is carried by free paths of over 1.8 nm, in modes that hold 3.2% of the heat capacity. Half is carried by phonons that are faster than 2.4 km/s, and half by those that live longer than 0.65 ps. These medians follow whichever modes still carry the heat, so more scattering can raise them.", "By frequency, in steps of 100 cm⁻¹ from zero, the shares of the heat are 53, 15, 8, 7, 5 and 9%, with 3% above 600. By branch, counted from the lowest at each wavevector, the first 6 carry 9, 12, 26, 5, 5 and 5%, and the other 27 together 37%.", "These are the 8 modes with the largest shares of the heat on this mesh of 770 wavevectors, each with its number of equivalent wavevectors, its frequency, speed and lifetime, and their joint share: branch 3 at q = (1/5, 0, −1/11), ×2, 40 cm⁻¹, 5.6 km/s, 9.0 ps, 4.4%; branch 3 at q = (0, 0, 1/11), ×2, 40 cm⁻¹, 6.1 km/s, 7.3 ps, 4.0%; branch 3 at q = (0, 1/7, 1/11), ×4, 42 cm⁻¹, 5.8 km/s, 4.2 ps, 3.9%; branch 3 at q = (1/5, 1/7, −1/11), ×4, 42 cm⁻¹, 5.1 km/s, 3.1 ps, 2.1%; branch 3 at q = (1/5, 0, 0), ×2, 19 cm⁻¹, 3.0 km/s, 7.9 ps, 1.2%; branch 2 at q = (0, 0, 1/11), ×2, 14 cm⁻¹, 2.2 km/s, 13 ps, 1.0%; branch 3 at q = (2/5, 1/7, −1/11), ×4, 48 cm⁻¹, 4.2 km/s, 2.5 ps, 0.9%; branch 3 at q = (2/5, 0, −1/11), ×2, 46 cm⁻¹, 4.8 km/s, 3.6 ps, 0.9%. The modes nearest Γ also stand for the longer waves that the mesh misses, so their shares, and those of the lowest frequencies, depend on the mesh. The four-phonon rates are sampled at random, so the lifetime and share of a mode that is scattered mostly that way can be far off.", "It would be 68% higher without four-phonon scattering, the same with one isotope of each element, and 3% lower by relaxation times, which treat every collision as resisting the flow. Tunnelling between modes gives 36% of it, or 0.48 W/(m K), which is left out of the shares of the heat above. Our own correction for the longest sound waves, which phono3py's mesh samples poorly, gives 5% of the conductivity. In grains of 100 nm, whose walls scatter every phonon, it is 1.27 W/(m K), or 95% as much. That includes 0.48 W/(m K) of tunnelling, which was calculated again with the walls' scattering added to the modes' widths. Of the heat in those grains, tunnelling aside, half is carried below 110 cm⁻¹ and nine tenths below 534, and the lowest three branches carry 44%. Tunnelling isn't calculated again for the mean values without four-phonon scattering and with one isotope of each element, but is held at 0.48 W/(m K).", "By the fitted force constants, the lowest optical mode at Γ is 64 cm⁻¹, moving the atoms mostly along b, with 52% of its kinetic energy on O (32% on O2 and 14% on O3) and 48% on Se; and the lowest mode of the waves that double the cell, at q = (1/2, 1/2, 0), is 22 cm⁻¹, with 46% of its kinetic energy on Se, 37% on O (19% on O3) and 17% on Mn. Under 40 cm⁻¹ the fit can be off by tens of cm⁻¹, and can hide a weak instability. A mode can be low because its atoms are heavy, so these shares needn't show which atom is held most loosely.", "At 600 K its phonons are strongly damped. Heat then also shifts their frequencies, which is left out, and can change the value by a third or more. The widths and the four-phonon share may be too high, and the conductivity too low, since the crystal has stiff bonds, with phonons up to 1040 cm⁻¹, and where such bonds swing, as in a molecular ion, this method can overstate four-phonon scattering.", "A separate calculation of its harmonic spectrum, by frozen waves, found no imaginary mode at its own wavevectors.", "The remaining notes are on the crystal's structure and ground state.", "The crystal's relaxation moved far from the starting structure."]}, "run_times": {"this_property": ["Drawing of randomly displaced supercells: 2 s on 4 vCPUs (AMD EPYC).", "r²SCAN+rVV10 single point, 68 runs (spin-polarised): from 11 s (66 atoms, 4 k-points) to 63 s (110 atoms, 2×2×2 k-mesh) on 16 vCPUs, summing to 32 min.", "PBEsol+U single point (22 atoms, 36 k-points, spin-polarised): 16 s on 4 vCPUs (AMD EPYC).", "PBEsol+U relaxation, 3 runs (22 atoms, spin-polarised): from 11 s (36 k-points, 2 steps) to 39 s (36 k-points, 23 steps) on 16 vCPUs (AMD EPYC), summing to 74 s.", "PBEsol+U single point with band energies, 3 runs (22 atoms, 120 k-points, spin-polarised): from 16 s (bands at 15 k-points) to 28 s (bands at 84 k-points) on 16 vCPUs (AMD EPYC), summing to 61 s.", "PBEsol+U DFPT permittivity and Born charges with their ground state (22 atoms, 45 k-points, further k-points of its own for the field's response, spin-polarised): 51 s on 16 vCPUs (AMD EPYC).", "phono3py and FourPhonon, phonon Boltzmann transport with three-phonon scattering and randomly sampled four-phonon processes, after a fit of force constants to given forces (11 atoms, 770 three-phonon q-points): 6.9 min on 16 vCPUs (AMD EPYC).", "Together these used 11 vCPU-hours."]}}